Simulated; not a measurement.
{"formula": "Nb2Ru3Ga", "space_group": "Cmmm", "property": "relaxed structure and formation energy", "method": {"name": "r²SCAN", "program": "dft", "known_error": "On alloys and other crystals with few anions or none in our tests, it missed measured formation enthalpies by 0.05 eV per atom and volumes by 1.5% on average. Its competing phases and elements may have used any of our builds. Put on one zero, their energies agreed within 0.13 meV per atom in nine of ten, but about one magnetic run in fifty ended in another state."}, "notes": ["A learned potential took the relaxation's first steps, and DFT finished it. No distortion of lower symmetry was looked for, except any that an order of spins or orbitals brings, so the crystal may be unstable against one.", "The hull is built from a list of measured and predicted phases of these elements, in the same method. Most of those were relaxed by a learned potential and then loosely by DFT, which in a few left the potential's cell as it was.", "In our tests the cohesive energies of 22 transition metals missed by 0.4 eV per atom on average, and a compound carries its elements' errors in proportion.", "The states at the Fermi level are averaged over about 0.1 eV.", "A label such as Ru1 counts that element's sites, in the structure's order.", "The formation energy is relative to bcc Nb, hcp Ru and α-Ga.", "Our list of phases has no other structure of this formula, so none was compared."], "structure": {"cell": {"a": 4.336, "b": 13.146, "c": 3.158}, "sites": [["Nb", "4i", 0, 0.3365, 0], ["Ru", "2c", 0.5, 0, 0.5], ["Ru", "4j", 0, 0.1653, 0.5], ["Ga", "2a", 0, 0, 0]], "relaxed_in": "r²SCAN", "before_relaxation": {"source": "a calculated one from the Alexandria database", "space_group": "Cmmm", "cell": {"a": 4.354, "b": 13.175, "c": 3.223}, "sites": [["Nb", "4i", 0, 0.3365, 0], ["Ru", "2c", 0.5, 0, 0.5], ["Ru", "4j", 0, 0.1658, 0.5], ["Ga", "2a", 0, 0, 0]]}}, "values": {"formation_energy_eV_per_atom": -0.395, "energy_above_hull_meV_per_atom": 99, "cohesive_energy_eV_per_atom": 6.16, "band_gap_eV": 0.0, "states_at_fermi_level_per_eV_per_atom": 0.63, "unenhanced_sommerfeld_coefficient_mJ_per_K2_per_mol_of_atoms": 1.48, "density_g_per_cm3": 10.31, "volume_Å3_per_atom": 15.0, "magnetic_order": "none", "dimensions_of_bonding": 3, "is_polar": false, "nearest_neighbours_Å": {"Nb–Ru": 2.67, "Ru–Ga": 2.68}, "neighbours": {"Nb": "8 Ru (2 at 2.67, 4 at 2.68 and 2 at 2.75 Å), 2 Ga at 3.05 Å and 4 Nb (2 at 3.14 and 2 at 3.16 Å)", "Ru1": "4 Nb at 2.67 Å, 4 Ga at 2.68 Å and 6 Ru (4 at 3.07 and 2 at 3.16 Å)", "Ru2": "6 Nb (4 at 2.68 and 2 at 2.75 Å), 2 Ga at 2.69 Å and 6 Ru (2 at 3.07, 2 at 3.11 and 2 at 3.16 Å)", "Ga": "8 Ru (4 at 2.68 and 4 at 2.69 Å), 4 Nb at 3.05 Å and 2 Ga at 3.16 Å"}, "lowest_mixture_of_other_formulas": [{"formula": "Ru2NbGa", "space_group": "Fm-3m", "share_of_atoms": 0.667, "formation_energy_eV_per_atom": -0.587, "structure_is_from": "the Materials Project"}, {"formula": "NbRu", "space_group": "Immm", "share_of_atoms": 0.333, "formation_energy_eV_per_atom": -0.309, "structure_is_by_analogy": true}], "energy_above_that_mixture_meV_per_atom": 99}, "notes_on_the_results": {"notes": ["No lower state came from starting with parallel or opposed spins."]}, "run_times": {"relaxation_and_ground_state": ["The learned potential PET-MAD, first guess at the structure, which DFT may not use (6 atoms): 13 s on 4 vCPUs (AMD EPYC).", "r²SCAN single point, 12 runs: from 8 s (6 atoms, 336 k-points, light settings) to 63 s (12 atoms, 168 k-points, spin-polarised, light settings) on 4 vCPUs (Intel Xeon), summing to 6.1 min.", "r²SCAN relaxation (6 atoms, 384 k-points, 7 steps): 25 s on 4 vCPUs (Intel Xeon).", "r²SCAN relaxation (6 atoms, 972 k-points, 5 steps): 13 s on 16 vCPUs (Intel Xeon).", "r²SCAN single point with band energies (6 atoms, 486 k-points, bands at 375 k-points): 7 s on 16 vCPUs (Intel Xeon).", "Together these used 32 vCPU-minutes."]}}